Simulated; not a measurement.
{"material": "amorphous Si₅₁Al₃₇B₁₂ oxynitride with 20% N", "family": "silicate glasses and oxynitrides", "design": {"base": "Si", "second": "B", "second_percent": 12, "third": "Al", "third_percent": 37, "fourth": null, "fourth_percent": 0, "nitrogen": 20}, "nominal_atomic_percent": {"Al": 14.26, "B": 4.62, "N": 12.29, "O": 49.18, "Si": 19.65}, "method": "One cell of this glass, which learned potentials quenched from the melt and DFT then relaxed. One cell's values scatter about the glass's. Springs kept the hot anions from pairing. So fast a quench leaves more disorder than a real glass has, and the composition may really crystallise or unmix. VASP then calculated the cells in r²SCAN+rVV10 at one k-point, without spin. A cell counts as relaxed if no force is over 0.15 eV/Å. A learned potential proposes how the ions follow a strain or a field, and directions in which it slides are pinned. That can leave one cell's modulus a fifth too high. The moduli are Voigt's averages, an upper bound. Neighbours are counted within 1.32 times the cation's usual distance to its three nearest anions, and their means are over the cations. The mean bond length averages each kind of bond's median. The formation energy is from the elements' crystals and molecules, whose runs had their own cutoff and k-meshes, with no correction. The electrons' responses are plain r²SCAN's. The spectrum is of independent electrons on a finer mesh, with the empty bands raised by HSE06's shift. Tauc's line is fitted where α is 30,000 to 200,000 per cm, and no gap is given where it ends well below the cells' lowest transitions. The index is at 633 nm, from ε∞ in a finite field, with that spectrum's dispersion.", "check_against_measurements": {"summary": "Against measurements on dense films and bulk glasses of oxides and oxynitrides, this method's mean error, and its root-mean-square error in a change, were: density 1% low and 5% (45 cases); Young's modulus 18% low and 21% (29 cases); index 1% high and 3% (34 cases); dielectric constant κ 3% low and 37% (76 cases); Tauc gap 13% low and 23% (31 cases, and 1 with no value). Over amorphous materials of all sorts, they were 1% high and 2% for 50 bond lengths, and 1% high and 13% for 53 coordination numbers. No formation energy or thermal conductivity was compared.", "properties": {"density": {"bar": "met", "least_change_taken_as_resolved": "12%"}, "Young's modulus": {"bar": "missed, with an error in a change of 21% (23% among films), against a bar of 11% and 64% for predicting no change", "least_change_taken_as_resolved": "26%"}, "refractive index": {"bar": "missed, with an error in a change of 4.1% among films, against a bar of 3.5% and 19% for predicting no change", "least_change_taken_as_resolved": "7%"}, "dielectric constant κ": {"bar": "missed, with an error in a change of 37% (45% among films), against a bar of 15% and 90% for predicting no change", "least_change_taken_as_resolved": "57%"}, "Tauc gap": {"bar": "missed, with an error in a change of 23%, against a bar of 9% and 39% for predicting no change", "least_change_taken_as_resolved": "26%"}, "mean bond length": {"bar": "missed, with an error in a change of 2.7% among films, against a bar of 2% and 22% for predicting no change", "least_change_taken_as_resolved": "4%"}, "mean coordination number": {"bar": "missed, with an error in a change of 13% (15% among films), against a bar of 10% and 69% for predicting no change", "least_change_taken_as_resolved": "17%"}}}, "atoms_in_the_cell": {"Al": 14, "B": 4, "N": 12, "O": 49, "Si": 20}, "density_g_per_cm3": 2.64, "youngs_modulus_gpa": 121.929, "mean_coordination": 3.974, "mean_bond_length_angstrom": 1.696, "formation_energy_ev_per_atom": -2.578, "static_dielectric_constant": 5.917, "refractive_index": 1.64, "tauc_gap_ev": 5.926, "bulk_modulus_gpa": 87.036, "shear_modulus_gpa": 48.136, "electronic_dielectric_constant": 2.648, "hse06_gap_between_levels_at_gamma_ev": 4.959, "failures": [], "structure_from_the_learned_potential": {"cubic_cell_side_angstrom": 10.682, "positions_angstrom": {"Al": [[0.748, 3.067, 10.031], [5.85, 9.873, 0.617], [9.844, 3.825, 4.532], [6.051, 2.222, 1.341], [7.277, 6.074, 8.268], [2.831, 3.265, 1.991], [4.098, 8.72, 3.011], [5.656, 10.232, 5.368], [10.375, 5.995, 9.523], [4.987, 2.437, 6.154], [4.981, 4.408, 3.637], [5.765, 7.682, 5.837], [8.478, 4.598, 0.059], [4.0, 2.964, 10.482]], "B": [[8.84, 2.135, 9.532], [8.005, 0.246, 2.156], [3.906, 5.79, 0.296], [4.151, 1.289, 8.422]], "N": [[6.214, 1.256, 5.299], [9.99, 3.927, 2.725], [3.296, 2.165, 5.575], [5.878, 8.725, 4.223], [1.621, 6.518, 5.07], [1.379, 3.593, 0.946], [6.772, 0.508, 1.488], [8.415, 9.751, 2.968], [1.642, 8.115, 6.958], [3.0, 4.284, 3.685], [5.159, 2.167, 7.931], [0.568, 2.839, 5.19]], "O": [[9.885, 1.351, 7.172], [7.189, 5.653, 0.463], [9.011, 1.233, 2.159], [5.768, 2.972, 10.35], [2.088, 9.604, 9.399], [4.148, 2.214, 1.397], [0.827, 4.678, 9.058], [9.224, 0.844, 9.601], [7.755, 3.284, 1.26], [4.863, 6.681, 0.6], [8.026, 10.086, 7.801], [8.993, 5.012, 5.384], [9.736, 0.518, 4.802], [2.131, 1.87, 3.115], [6.031, 9.929, 9.573], [4.227, 6.988, 6.062], [0.482, 7.472, 9.336], [6.254, 4.661, 8.329], [10.527, 9.679, 8.117], [5.863, 2.914, 3.009], [3.461, 7.057, 3.167], [5.948, 9.155, 6.871], [4.569, 9.204, 1.441], [2.171, 0.374, 0.926], [3.065, 3.574, 9.16], [8.764, 5.487, 9.045], [3.314, 0.548, 7.67], [9.782, 7.253, 6.288], [2.822, 9.894, 3.273], [8.232, 2.831, 4.028], [5.884, 5.655, 2.884], [1.135, 5.904, 2.468], [3.012, 6.09, 9.969], [9.596, 3.118, 10.139], [6.903, 7.85, 1.829], [10.046, 5.455, 0.549], [0.39, 10.52, 2.65], [2.664, 5.532, 7.408], [8.207, 7.303, 4.119], [1.369, 0.324, 5.918], [7.16, 6.602, 6.398], [0.012, 8.77, 4.486], [5.779, 3.798, 5.203], [7.759, 2.539, 8.819], [7.032, 7.699, 8.767], [3.893, 4.546, 0.901], [1.197, 1.501, 9.455], [3.933, 10.156, 5.483], [3.784, 1.161, 9.779]], "Si": [[2.957, 0.561, 6.083], [2.187, 2.848, 4.534], [6.211, 6.388, 1.47], [0.069, 1.292, 5.797], [0.527, 7.761, 5.638], [9.979, 10.021, 3.712], [9.413, 0.122, 8.154], [1.07, 8.703, 8.489], [7.335, 8.437, 3.301], [8.81, 2.8, 2.39], [2.449, 5.016, 8.894], [2.681, 6.82, 6.428], [0.363, 4.715, 1.667], [6.256, 3.124, 8.788], [2.31, 6.034, 3.582], [2.235, 0.414, 10.013], [1.933, 0.251, 2.503], [6.759, 9.215, 8.339], [8.558, 6.53, 5.494], [6.659, 2.541, 4.402]]}}, "structure_relaxed_by_dft": {"cubic_cell_side_angstrom": 10.676, "positions_angstrom": {"Al": [[0.748, 3.059, 10.028], [5.824, 9.899, 0.597], [9.833, 3.82, 4.534], [6.052, 2.226, 1.341], [7.263, 6.066, 8.269], [2.836, 3.271, 1.994], [4.099, 8.714, 2.999], [5.647, 10.227, 5.359], [10.367, 5.984, 9.509], [4.99, 2.428, 6.155], [4.983, 4.419, 3.644], [5.763, 7.67, 5.821], [8.472, 4.591, 0.05], [4.001, 2.953, 10.477]], "B": [[8.836, 2.137, 9.538], [7.995, 0.248, 2.146], [3.898, 5.784, 0.294], [4.166, 1.268, 8.426]], "N": [[6.211, 1.255, 5.295], [9.988, 3.931, 2.725], [3.291, 2.164, 5.591], [5.868, 8.719, 4.205], [1.617, 6.519, 5.065], [1.383, 3.592, 0.949], [6.765, 0.509, 1.478], [8.407, 9.746, 2.967], [1.647, 8.121, 6.954], [3.0, 4.289, 3.693], [5.175, 2.138, 7.932], [0.566, 2.838, 5.193]], "O": [[9.869, 1.353, 7.18], [7.176, 5.643, 0.438], [9.006, 1.237, 2.163], [5.767, 2.963, 10.345], [2.097, 9.587, 9.409], [4.148, 2.211, 1.405], [0.828, 4.662, 9.056], [9.197, 0.835, 9.606], [7.752, 3.288, 1.252], [4.856, 6.677, 0.597], [8.026, 10.063, 7.793], [8.981, 5.009, 5.383], [9.72, 0.518, 4.814], [2.139, 1.874, 3.125], [6.006, 9.936, 9.548], [4.226, 6.977, 6.046], [0.488, 7.457, 9.323], [6.234, 4.655, 8.311], [10.531, 9.679, 8.119], [5.864, 2.925, 3.003], [3.465, 7.056, 3.163], [5.947, 9.145, 6.852], [4.571, 9.191, 1.428], [2.152, 0.398, 0.926], [3.087, 3.569, 9.144], [8.757, 5.479, 9.028], [3.31, 0.539, 7.679], [9.777, 7.254, 6.298], [2.837, 9.9, 3.264], [8.226, 2.84, 4.024], [5.889, 5.657, 2.877], [1.141, 5.907, 2.458], [3.006, 6.077, 9.956], [9.599, 3.113, 10.149], [6.917, 7.838, 1.82], [10.041, 5.446, 0.538], [0.392, 10.525, 2.664], [2.659, 5.527, 7.395], [8.197, 7.302, 4.125], [1.36, 0.322, 5.923], [7.154, 6.601, 6.402], [10.674, 8.765, 4.487], [5.772, 3.796, 5.204], [7.769, 2.569, 8.816], [7.008, 7.689, 8.767], [3.892, 4.538, 0.904], [1.207, 1.502, 9.435], [3.926, 10.151, 5.487], [3.791, 1.147, 9.789]], "Si": [[2.946, 0.558, 6.093], [2.188, 2.848, 4.548], [6.213, 6.386, 1.457], [0.063, 1.298, 5.804], [0.527, 7.764, 5.64], [9.964, 10.02, 3.714], [9.405, 0.117, 8.157], [1.077, 8.696, 8.488], [7.331, 8.431, 3.293], [8.81, 2.805, 2.385], [2.446, 5.003, 8.877], [2.678, 6.821, 6.42], [0.365, 4.716, 1.663], [6.253, 3.119, 8.783], [2.31, 6.035, 3.579], [2.238, 0.411, 10.007], [1.935, 0.263, 2.506], [6.744, 9.205, 8.324], [8.553, 6.53, 5.501], [6.656, 2.54, 4.398]]}}, "run_times": ["melt and quench on the learned potential PET-MAD-S 1.6 (with VASP's single points, to correct its pressure), 6 runs (99 to 101 atoms): 2,678 to 7,205 s each on 4 vCPUs (AMD EPYC, Intel Xeon).", "r²SCAN+rVV10 relaxation in VASP, 6 runs (99 to 101 atoms): 240 to 494 s each on 16 vCPUs (AMD EPYC, Intel Xeon).", "r²SCAN response to a field in VASP, 4 runs (99 to 101 atoms): 692 to 1,786 s each on 16 vCPUs (AMD EPYC, Intel Xeon).", "r²SCAN+rVV10 force constants in VASP, 4 runs (99 to 101 atoms): 485 to 717 s each on 16 vCPUs (AMD EPYC, Intel Xeon).", "r²SCAN+rVV10 elastic constants in VASP, 6 runs (99 to 101 atoms): 694 to 1,126 s each on 16 vCPUs (AMD EPYC, Intel Xeon).", "HSE06 levels in VASP, 4 runs (99 to 101 atoms): 101 to 154 s each on 16 vCPUs (AMD EPYC, Intel Xeon).", "r²SCAN optical spectrum in VASP, 4 runs (99 to 101 atoms): 536 to 888 s each on 16 vCPUs (AMD EPYC)."]}